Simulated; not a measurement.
{"formula": "Rb3In2Sb3", "space_group": "Cmcm", "property": "Mössbauer parameters", "of": {"nucleus": "121Sb"}, "method": {"name": "r²SCAN+rVV10", "program": "dft", "known_error": "In our tests its isomer shifts missed 16 measured ones by 0.5 mm/s on average, and its quadrupole couplings missed 83 measured ones of various elements, three of them Sb's, by 10% in the median."}, "notes": ["The parameters are for atoms at rest. Velocities are for the γ ray of 37.13 keV. The coupling is eQVzz, for the ground level's tabulated quadrupole moment Q of −543 mb (Stone, IAEA, INDC(NDS)-0833, 2021). A site's number counts its element's sites in the structure's order.", "The isomer shift is against InSb, from the density at the nucleus by a straight line that is fitted to the measured shifts of 16 sites. In our tests that line put InSb itself at +0.47 mm/s, and not at zero. How well it ranks similar crystals hasn't been tested.", "Spin–orbit coupling is left out, which can move the gradients at and beside In and Sb. In our tests it moved some heavy elements' by next to nothing, and Bi's in Bi₂Se₃ by over half."], "caution": "The crystal's structure or ground state is in some doubt; see the notes after the results.", "structure": {"cell": {"a": 4.801, "b": 14.681, "c": 16.613}, "sites": [["Rb", "4c", 0, 0.1466, 0.25], ["Rb", "8f", 0, 0.4418, 0.1094], ["In", "8f", 0, 0.2572, 0.595], ["Sb", "4c", 0, 0.837, 0.25], ["Sb", "8f", 0, 0.1385, 0.0462]], "relaxed_in": "r²SCAN+rVV10", "starting_structure": "a calculated one from the Alexandria database"}, "values": {"sites": {"Sb1": {"isomer_shift_mm_per_s": 0.2, "quadrupole_coupling_mm_per_s": 18.08, "Vzz_1e21_V_per_m2": -41.2, "asymmetry": 0.45, "Vzz_axis": "along a"}, "Sb2": {"isomer_shift_mm_per_s": -0.23, "quadrupole_coupling_mm_per_s": 6.64, "Vzz_1e21_V_per_m2": -15.2, "asymmetry": 0.29, "Vzz_axis": "at 44° to its shortest bond (to In)"}}, "mean_isomer_shift_mm_per_s": -0.09}, "ground_state": {"method": "r²SCAN+rVV10", "program": "dft", "energy_above_hull_meV_per_atom": 23, "magnetic_order": "none"}, "notes_on_the_results": {"notes": ["By Löwdin's projections, Sb1's valence shell holds 1.64 s and 4.08 p electrons, of which the p orbital along the axis of Vzz holds 1.68 electrons, and the two across it 1.20 each on average; Sb2's valence shell holds 1.63 s and 3.86 p electrons, of which the p orbital along the axis of Vzz holds 1.43 electrons, and the two across it 1.22 each on average. These counts move charge from anions to cations, so they compare only between sites with like neighbours, and to about 0.03 electron. In our tests such counts followed large changes of a gradient, but not always those of about 10%. In a few test crystals an s electron was worth about −19 mm/s of shift, and a p electron +1.", "The remaining notes are on the crystal's structure and ground state.", "In r²SCAN+rVV10, a gap as narrow as this crystal's is often half the real one, or less."]}, "run_times": {"this_property": ["r²SCAN+rVV10 single point with electric field gradients (16 atoms, 80 k-points): 26 s on 16 vCPUs (Intel Xeon).", "r²SCAN+rVV10 single point (16 atoms, 80 k-points): 23 s on 16 vCPUs (AMD EPYC).", "Together these used 13 vCPU-minutes."]}}